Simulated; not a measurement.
{"fragment": "CH3CH(CH3)CH3", "formula": "C4H10", "face": "η₂-CuAl(001)", "about": "Part of a network of reactions for the thermal atomic layer deposition of CuAl on itself. The slab was cut from the crystal at rev-vdW-DF2's lattice (a = 12.064, b = 4.085, c = 6.914 Å), and is 11.3 Å thick, with its lowest 70% of atoms held and Al and Cu outermost. That cell is monoclinic, with β = 124.9°. In rev-vdW-DF2 it had the lowest surface energy of 43 endings of 6 low-index faces that aren't polar, each in its smallest cell, at chemical potentials midway between those of the film's equilibria with its two neighbouring solids. In rev-vdW-DF2's tests of this slab with Cl, CO and an adatom, a finer k-mesh than the energies' moved an energy of adsorption by up to 0.02 eV (1.6%), a wider cell (where the site was the same) by 0.01 eV (1.1%), and more held layers by 0.05 eV (3.6%), where the percentages are of those energies' mean size. The film is taken to be this form of the crystal, though it may grow in another, or be amorphous.", "method": "Plane-wave PAW DFT. rev-vdW-DF2 made the structures and vibrations, from starts that learned potentials proposed, and r²SCAN+rVV10, optB88-vdW and RPBE are single points on those structures. optB88-vdW is close kin to rev-vdW-DF2, so their agreement shows little, and RPBE has no dispersion, so it binds large fragments too weakly. A star marks what is adsorbed. Each fragment is alone in its cell on a clean face, where a film that grows is crowded and rough. Energies are electronic, with no zero-point energy unless they say so. The slab is Al60Cu55, with its lowest 80 atoms held, in a cell of 1.23 nm² by 30 Å, with a dipole correction. Its k-mesh is 2×2 shifted for structures and 3×3 shifted for energies, which are extrapolated from a Gaussian smearing of 0.2 eV. Each energy had a search for lower electronic states. rev-vdW-DF2's also tested for a magnet, and the other methods have spin only where it found one. Free molecules and solids were relaxed in rev-vdW-DF2 too, in cells and meshes of their own, and each method has one cutoff for them and the slab. Atoms count as bonded within 1.22 times the sum of their covalent radii plus 0.1 Å, and hollows of different stacking aren't told apart. Wavenumbers are with the slab held still, so by the reduced mass the stretch of a bond to one of its atoms is too low, by up to about half where that atom is much the lighter.", "search": "The learned potential PET-MAD relaxed 112 starts, which were made by docking it at random sites. It then tried 64 changes to the lowest. Another learned potential relaxed 144 more starts. DFT relaxed 5 of the proposed structures.", "known_errors": ["Against 9 binding energies of H, O and small molecules on Ru, Rh and Ir, derived from measurements, the mean absolute error was 0.33 eV (29% of the mean size) in rev-vdW-DF2, 0.49 (43%) in r²SCAN+rVV10, 0.33 (29%) in optB88-vdW and 0.29 (25%) in RPBE. In rev-vdW-DF2, all of them were too strong. RPBE's error is mostly that of NH₃ and two alkanes, which it binds too weakly or not at all. In rev-vdW-DF2, 7 differences between them of over 0.2 eV (0.61 on average) were 25% off, and 100% had the right sign. So rev-vdW-DF2 missed our pass mark (0.2 eV and 25%, with differences under 50% off and 85% right in sign). Trends between faces are barely tested. No measured case had a halogen, a precursor or a large ligand, or was on Mo or a compound.", "A random 75 early fragments were searched again, about three times as hard and from another seed. In rev-vdW-DF2 that found a state over 0.1 eV lower (3% of a mean formation energy) in 6 of them, by at most 0.8 eV. The larger ones among them had had about 50 to 65 starts on PET-MAD, where later ones have 112."], "adsorption_energy_eV": {"reaction": "CH3CH(CH3)CH3(g) → CH3CH(CH3)CH3*", "rev-vdW-DF2": -0.4, "r²SCAN+rVV10": -0.41, "optB88-vdW": -0.48, "RPBE": 0.17, "range": "0.65 eV, 178% of their mean size (0.08 eV without RPBE)", "signs": "differ, but only by RPBE's"}, "formation_energy_eV": {"reaction": "4 CH4(g) → CH3CH(CH3)CH3* + 3 H2(g)", "rev-vdW-DF2": 1.5, "r²SCAN+rVV10": 1.74, "optB88-vdW": 1.42, "RPBE": 2.54, "range": "1.12 eV, 62% of their mean size (0.32 eV without RPBE)", "signs": "agree"}, "desorption": {"about": "Whole, by detailed balance with an ideal gas, assuming that every collision sticks with no barrier, on 15 sites a nm². It may react sooner. The adsorbate's atoms vibrate harmonically on a rigid slab, with imaginary modes and those under 50 cm⁻¹ raised to that, which understates the entropy of what is loosely bound.", "°C": [200, 300, 400], "rev-vdW-DF2_zero_point_change_on_adsorbing_eV": -0.01, "free_energy_of_adsorption_at_10_Pa_eV": {"rev-vdW-DF2": [0.69, 0.91, 1.12], "r²SCAN+rVV10": [0.68, 0.89, 1.11], "optB88-vdW": [0.6, 0.82, 1.03]}, "log10_rate_constant_per_s": {"rev-vdW-DF2": [11.4, 12.0, 12.3], "r²SCAN+rVV10": [11.2, 11.8, 12.2], "optB88-vdW": [10.5, 11.2, 11.7], "range": [0.9, 0.8, 0.6]}, "unbound_at_this_structure_or_too_weakly_bound_for_a_rate_in": ["RPBE"]}, "in_rev-vdW-DF2": {"bonded": "no bond to the slab", "bonds_to_the_slab_Å": "none, and the nearest contact is 2.29 Å", "own_bonds_Å": {"C1–C5": 1.53, "C5–C7": 1.53, "C5–C11": 1.53}, "bader_charge_e": -0.08, "bader_charges_e": {"C1": 0.02, "C5": 0.08, "C7": 0.02, "C11": 0.02}, "work_function_eV": {"clean": 4.09, "with_it": 3.88}, "largest_move_of_a_slab_atom_Å": 0.01, "wavenumbers_cm-1": "12i 43 48 68 69 85 218 256 261 358 361 432 786 883 885 929 954 954 1147 1149 1169 1264 1273 1344 1348 1375 1422 1428 1430 1447 1448 1458 2686 2919 2921 2927 2979 2983 2988 2989 2992 2994", "structure_Å": "C1 0.00 0.00 3.44; H2 -0.54 -0.86 3.01; H3 -0.49 0.92 3.09; H4 -0.11 -0.05 4.54; C5 1.48 -0.02 3.06; H6 1.52 0.03 1.94; C7 2.23 1.19 3.61; H8 1.76 2.13 3.28; H9 2.21 1.17 4.71; H10 3.28 1.19 3.28; C11 2.15 -1.34 3.45; H12 3.20 -1.37 3.11; H13 1.62 -2.20 3.02; H14 2.15 -1.46 4.55"}, "run_times": ["a search for a fragment's poses with the learned potential PET-MAD (129 atoms): 985 s on 16 vCPUs (Intel Xeon).", "relaxations with a learned potential, and not DFT (129 atoms): 25 s on one shared H100.", "rev-vdW-DF2 relaxation of a slab, 6 runs (115 to 129 atoms): 109 to 1,005 s each on 16 vCPUs (AMD EPYC, Intel Xeon).", "rev-vdW-DF2 single point on a slab, with a search for lower electronic states, 3 runs (115 to 129 atoms): 36 to 1,131 s each on 16 vCPUs (AMD EPYC, Intel Xeon).", "r²SCAN+rVV10 single point on a slab, with a search for lower electronic states, 2 runs (115 to 129 atoms): 202 to 228 s each on 16 vCPUs (AMD EPYC).", "optB88-vdW single point on a slab, with a search for lower electronic states, 2 runs (115 to 129 atoms): 135 to 160 s each on 16 vCPUs (AMD EPYC, Intel Xeon).", "RPBE single point on a slab, with a search for lower electronic states, 2 runs (115 to 129 atoms): 52 to 85 s each on 16 vCPUs (AMD EPYC).", "rev-vdW-DF2 force constants of an adsorbate by finite differences in the DFT code, 3 runs (129 atoms): 649 to 1,223 s each on 16 vCPUs (AMD EPYC, Intel Xeon)."]}